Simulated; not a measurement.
{"formula": "ZrTiO4", "space_group": "P2_12_12", "property": "Pockels effect", "method": {"name": "r²SCAN perturbation theory for χ⁽²⁾, the Raman tensors, the Born charges and the vibrations at Γ, in a clamped cell at 0 K and at low optical frequency", "program": "The DFT code, with our own scripts for combining those by Veithen, Gonze and Ghosez's formula", "known_error": "In our tests on ten bulk crystals with gaps over 1.5 eV in r²SCAN, a main entry was typically 16% from the measured one and 0.6 to 1.3 times it, but three or four times off against films of AlN and GaN, and other entries were rougher."}, "notes": ["r is in Voigt's notation, with x, y and z along a, b and c. Symmetry gives the entries that aren't listed, and all change sign in the inverted crystal.", "Each largest value is over all polarisations of the light and directions of the field. The field's sense, which isn't given, is the one that makes r positive, and its parts' signs follow that.", "A field E changes the refractive index n by −n³rE/2.", "The remaining notes are on the crystal's structure and ground state.", "In a wide-gap oxide of Ti, V, Nb, Ta, Mo or W, the gap in r²SCAN is typically 0 to 15% below the measured edge of absorption, by our tests."], "values": {"largest_r_pm_per_V": 11.7, "largest_n3r_pm_per_V": 153, "largest_n3r_over_the_permittivity_along_the_field_pm_per_V": 1.81, "of_the_largest_r": {"light_polarised": "at θ = 45° from z and φ = 0° from x", "field": "along b", "electrons_part_pm_per_V": 0.32, "ions_part_pm_per_V": 11.4, "clamped_permittivity_along_the_field": 99.9, "vibrations_that_give_most": [{"frequency_cm-1": 133, "part_pm_per_V": 10.6, "kinetic_energy": "65% on Ti and 30% on O"}, {"frequency_cm-1": 197, "part_pm_per_V": 2.0, "kinetic_energy": "57% on Zr and 34% on O"}]}, "of_the_largest_n3r_over_the_permittivity": {"light_polarised": "at θ = 49° from z and φ = 36° from x", "field": "at θ = 34° from z and φ = 53° from x", "refractive_index": 2.363, "r_pm_per_V": 6.69, "electrons_part_pm_per_V": 0.31, "ions_part_pm_per_V": 6.38, "clamped_permittivity_along_the_field": 48.6, "vibrations_that_give_most": [{"frequency_cm-1": 133, "part_pm_per_V": 3.76, "kinetic_energy": "65% on Ti and 30% on O"}, {"frequency_cm-1": 103, "part_pm_per_V": 1.67, "kinetic_energy": "74% on Ti and 22% on Zr"}]}, "r_pm_per_V": {"r52": -11.7, "r41": -10.8, "r63": -0.85}, "electrons_parts_pm_per_V": {"r52": -0.32, "r41": -0.32, "r63": -0.29}, "ions_parts_pm_per_V": {"r52": -11.4, "r41": -10.5, "r63": -0.56}, "refractive_indices_for_light_polarised": {"along a": 2.429, "along b": 2.414, "along c": 2.288}}, "measured": ["Measured on ZrTiO4 (Pbcn): refractive index 2.2 (film, at 500 nm)."], "structure": {"cell": {"a": 4.738, "b": 5.096, "c": 5.648}, "sites": [["Zr", "2a", 0, 0, 0.0769], ["Ti", "2b", 0, 0.5, 0.4305], ["O", "4c", 0.2169, 0.6607, 0.1493], ["O", "4c", 0.2381, 0.1772, 0.375]], "relaxed_in": "r²SCAN", "starting_structure": "a calculated one from the Materials Project"}, "ground_state": {"method": "r²SCAN", "program": "dft", "energy_above_hull_meV_per_atom": 56, "magnetic_order": "none"}, "notes_on_the_results": {"notes": ["The electrons' response keeps r²SCAN's own gap, which is about 3.2 eV on its k-mesh, though a mesh can miss the band edges. The cell is clamped, as above its acoustic resonances, so the part that a piezoelectric strain adds is left out.", "The product n³r is largest for about the same light and field as r.", "The remaining notes are on the crystal's structure and ground state.", "Another structure of this formula, one from Alexandria in space group P2/c, lies 52 meV per atom below the crystal."]}, "run_times": {"this_property": ["r²SCAN DFPT Raman tensors and χ⁽²⁾ with their ground state (12 atoms, 36 k-points, 80-point k-mesh for the density and further k-points of its own for the field's response): 58 s on 16 vCPUs (Intel Xeon).", "r²SCAN DFPT Γ-point phonons, permittivity and Born charges with their ground state (12 atoms, 72 k-points, further k-points of its own for the field's response): 71 s on 4 vCPUs (Intel Xeon 6975P-C).", "Together these used 20 vCPU-minutes."]}}